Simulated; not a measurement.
{"formula": "K3Cr2P3S12", "space_group": "P2_1/c", "property": "the gap and the moments in a hybrid functional", "method": {"name": "a hybrid functional, starting from the crystal as relaxed in r²SCAN+rVV10", "program": "dft", "settings": {"hybrid": "r2SCAN0"}, "run_in": "r²SCAN0", "as_run": ["The DFT code calculated the crystal as relaxed in r²SCAN+rVV10, with no atom moved and in its magnetic order, in r²SCAN0, which has 25% exact exchange at every range, with the rest of exchange and correlation from r²SCAN."], "in_general": "Bands and any moments are made self-consistent in the hybrid from the ground state's magnetic order, with atoms held and without spin–orbit coupling. The less a crystal screens, the more exact exchange it needs. In our tests against 125 nonmagnetic solids' measured gaps, HSE06 was mostly nearer where PBE0 gave under 5 eV, which averaged 0.5 too wide. PBE0 was nearer above. Beyond 6.5 eV both fell short. The DFT code gives the levels and the moments, and our own scripts find the band edges among them."}, "notes": ["The DFT code calculated the crystal as relaxed in r²SCAN+rVV10, with no atom moved and in its magnetic order, in r²SCAN0, which has 25% exact exchange at every range, with the rest of exchange and correlation from r²SCAN."], "structure": {"cell": {"a": 9.711, "b": 11.987, "c": 19.288, "beta": 113.69}, "sites": [["K", "4e", 0.1938, 0.1324, 0.1998], ["K", "4e", 0.2786, 0.0723, 0.5455], ["K", "4e", 0.2996, 0.0742, 0.8813], ["Cr", "4e", 0.2394, 0.7249, 0.7911], ["Cr", "4e", 0.2261, 0.7169, 0.6028], ["P", "4e", 0.0268, 0.1801, 0.3522], ["P", "4e", 0.2471, 0.7444, 0.4491], ["P", "4e", 0.4867, 0.6216, 0.7468], ["S", "4e", 0.0621, 0.6553, 0.6667], ["S", "4e", 0.0571, 0.6262, 0.0719], ["S", "4e", 0.0845, 0.6117, 0.2527], ["S", "4e", 0.1156, 0.6492, 0.8669], ["S", "4e", 0.1202, 0.6299, 0.477], ["S", "4e", 0.2476, 0.1714, 0.3877], ["S", "4e", 0.2915, 0.1142, 0.7114], ["S", "4e", 0.3918, 0.6797, 0.4061], ["S", "4e", 0.3827, 0.553, 0.6405], ["S", "4e", 0.3741, 0.684, 0.0507], ["S", "4e", 0.3973, 0.7147, 0.2272], ["S", "4e", 0.3935, 0.5593, 0.8171]], "relaxed_in": "r²SCAN+rVV10", "starting_structure": "a measured one from the Crystallography Open Database"}, "values": {"band_gap_by_r²SCAN0_in_eV": 4.05}, "notes_on_the_results": {"notes": ["Band gap (r²SCAN0): 4.05 eV, indirect, from Γ to the zone-boundary point k = (0, 0.5, 0). At their nearest, the two edges' k-points lie 0.26 Å⁻¹ apart. The least direct gap is 4.06 eV, at the zone-boundary point k = (0, 0.5, 0). r²SCAN+rVV10's own gap is 2.15 eV, from the zone-boundary point k = (0.5, 0, 0) to the zone-boundary point k = (0, 0.5, 0), and its least direct gap is 2.17 eV. Here k is in the reciprocal axes of the conventional cell.", "Moments in r²SCAN0: Cr1 2.84 (2.72 before), Cr2 2.83 (2.72 before) μB, with a net moment of 0.00 μB per formula unit."]}, "run_times": {"this_calculation": ["r²SCAN0 single point with band energies (80 atoms, 4 k-points, bands at 2 k-points, spin-polarised): 4.0 min on 32 vCPUs (AMD EPYC)."]}}